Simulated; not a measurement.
{"material": "amorphous Cu₄₃B₃₀Ni₁₆Zr₁₁", "nominal_atomic_percent": {"B": 30.0, "Cu": 43.0, "Ni": 16.0, "Zr": 11.0}, "how_its_cells_were_made": "The learned potential PET-MAD-S 1.6 cooled 6 melts of about 100 atoms (starting temperature 2900 to 3200 K) at 81 to 87 K/ps, with its pressure corrected to DFT's, to 45% of their starting temperature, and then to 300 K in a few ps. VASP, in r²SCAN at one k-point, without spin, then relaxed each glass's atoms and volume at 0 K. So fast a quench leaves more disorder than a real glass has, and the composition may really crystallise or unmix.", "cell": "Number 3 of 6. One cell's values scatter about the glass's.", "atoms_in_the_cell": {"B": 30, "Cu": 42, "Ni": 16, "Zr": 11}, "structure": {"method": "A learned potential's quench, relaxed in r²SCAN by VASP.", "cubic_cell_side_angstrom": 10.283, "positions_angstrom": {"B": [[8.4, 1.91, 7.17], [4.7, 3.18, 5.99], [0.81, 7.86, 7.28], [10.03, 8.76, 8.4], [8.36, 8.97, 1.28], [4.18, 9.27, 0.45], [2.06, 4.26, 3.42], [8.97, 6.0, 10.18], [8.45, 3.43, 0.37], [1.27, 4.61, 1.97], [9.06, 0.92, 3.73], [5.28, 3.65, 0.52], [1.06, 9.58, 7.46], [4.96, 9.62, 6.8], [0.93, 1.23, 1.07], [7.84, 7.84, 5.0], [8.33, 3.59, 7.37], [1.02, 3.5, 8.96], [0.33, 4.95, 3.45], [3.62, 1.66, 8.66], [6.8, 2.94, 0.41], [0.47, 7.59, 3.99], [1.54, 6.31, 7.72], [6.05, 0.34, 2.97], [2.22, 1.0, 2.1], [9.33, 8.31, 4.43], [3.07, 6.32, 8.6], [5.78, 6.38, 9.58], [4.75, 6.05, 8.22], [0.56, 4.86, 7.83]], "Cu": [[3.57, 4.36, 4.71], [6.0, 3.75, 4.37], [1.64, 1.37, 8.33], [0.04, 2.92, 7.24], [8.89, 10.12, 5.47], [5.97, 7.76, 6.02], [9.91, 7.93, 0.28], [0.11, 10.28, 9.98], [5.97, 8.48, 8.38], [3.28, 2.51, 3.09], [0.75, 6.68, 2.22], [3.03, 5.87, 2.05], [6.17, 8.01, 3.56], [0.69, 1.07, 5.73], [2.52, 0.14, 0.16], [2.81, 10.26, 6.43], [0.95, 8.92, 5.45], [8.74, 4.36, 4.02], [2.46, 8.2, 3.6], [2.77, 2.27, 5.57], [6.95, 5.9, 4.78], [8.98, 2.39, 5.3], [9.55, 0.4, 7.75], [4.35, 9.27, 4.6], [4.73, 4.35, 2.39], [6.65, 2.9, 6.54], [4.48, 6.47, 4.13], [1.86, 8.26, 9.02], [5.73, 6.34, 1.48], [7.43, 7.45, 10.22], [1.94, 6.09, 4.45], [4.29, 8.03, 2.13], [7.0, 0.39, 7.49], [4.93, 1.49, 4.52], [2.22, 8.15, 1.04], [6.49, 10.03, 5.24], [6.28, 9.22, 1.34], [8.03, 9.69, 9.53], [2.41, 0.34, 4.03], [7.24, 3.98, 2.27], [5.3, 3.42, 8.63], [8.23, 8.35, 7.16]], "Ni": [[4.13, 0.17, 2.1], [3.85, 9.81, 8.54], [4.14, 5.16, 10.04], [7.17, 5.01, 0.05], [7.89, 2.24, 9.05], [9.26, 4.4, 9.01], [4.69, 1.42, 7.05], [7.28, 1.72, 3.76], [9.8, 6.76, 8.41], [5.6, 2.11, 1.95], [7.94, 9.55, 3.26], [5.12, 5.15, 6.41], [4.14, 7.59, 9.75], [9.56, 4.71, 1.5], [0.01, 2.69, 0.18], [0.92, 3.94, 5.2]], "Zr": [[1.29, 5.57, 10.1], [5.56, 0.93, 9.87], [0.26, 9.56, 2.56], [8.39, 6.84, 2.59], [9.85, 6.22, 5.76], [3.33, 7.54, 6.56], [8.26, 1.2, 1.41], [0.48, 2.43, 3.07], [2.83, 2.86, 0.41], [7.2, 5.77, 7.7], [2.85, 4.12, 7.55]]}}, "density": {"method": "The volume that VASP's r²SCAN gave after the learned potential's quench.", "known_error": "Against 31 measured amorphous metals it was 3% high on average, and its root-mean-square error in a change was 9%.", "g_per_cm3": 7.54}, "resistivity": {"method": "Calculated by the Kubo–Greenwood formula, in r²SCAN without spin, by our plane-wave PAW DFT code, at 500 eV on a shifted 3×3×3 mesh. The formula's delta function is broadened to a half-width of 0.1 eV at 1/e of its height. The conductivity is averaged over the axes. The structure is VASP's relaxed one, with no thermal motion, so the temperature enters only by the Fermi function. Spin–orbit coupling, localisation beyond the cell, and a real sample's impurities, voids and surfaces are left out.", "known_error": "It narrowly missed our bar on 93 measured amorphous metals with under 40% of Mn, Fe and Co. It was about 10% low on average, and the root-mean-square error of the logarithm was 26% (32% among films), against 53% for one constant. By a split made afterwards, the 71 that are based on transition metals give 21% against 28%, with 83% of clearly different pairs in the right order, where our bar is 85%. All ten that measure over 300 µΩ cm came out at 0.4 to 0.7 of that. Only one of the 93 held nitrogen, and none was a boride or phosphide of an early transition metal.", "at_300_k_microohm_cm": 192.0, "at_other_broadenings_microohm_cm": {"0.05 eV": 217.0, "0.2 eV": 196.0, "0.4 eV": 178.0}, "notes_on_the_results": {"cautions": ["Among the checked alloys that were calculated at 100 to 200 µΩ cm, one constant did as well as this method (22%), so a small difference from another such alloy may not be real."]}}, "density_of_states": {"method": "Our sums over the same levels, in r²SCAN without spin, by our plane-wave PAW DFT code, each broadened by exp(−x²/s²) with s = 0.15 eV, and counting both spins.", "known_error": "It wasn't checked against measurements. A measured Sommerfeld coefficient is larger than the bare one, by the electrons' coupling to vibrations and spins.", "at_the_fermi_level_per_ev_and_atom": 0.35}, "run_times": ["r²SCAN ground state and Kubo–Greenwood sums in our DFT code (99 atoms): 153 s on 16 vCPUs (AMD EPYC)."]}